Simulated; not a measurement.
{"formula": "Y2MgIr2", "space_group": "Immm", "property": "plasma frequency and Fermi velocity", "method": {"name": "r²SCAN", "program": "The DFT code and BoltzTraP2 26.3.1", "known_error": "In our tests on 28 metals, its plasma frequencies missed the measured ones by 13% in the median and were mostly too high, most of all in the magnets Fe and FeSn, at 1.7 and 2.6 times the measured."}, "notes": ["BoltzTraP2 interpolated the bands from 331 irreducible k-points. The sums over the Fermi surface are at 300 K, without spin–orbit coupling. The plasma frequency is Drude's, unscreened. All electrons are taken to have one mean free path λ, which isn't calculated. Correlations that make electrons heavier are left out."], "values": {"plasma_frequency_eV": 3.61, "rms_fermi_velocity_1e5_m_per_s": 4.75, "resistivity_times_mean_free_path_1e-16_ohm_m2": 19.0, "lowest_plasma_frequency_eV": 3.06, "highest_plasma_frequency_eV": 4.1, "resistivity_times_mean_free_path_along_best_axis_1e-16_ohm_m2": 14.4, "resistivity_times_mean_free_path_along_worst_axis_1e-16_ohm_m2": 27.8}, "structure": {"cell": {"a": 4.253, "b": 5.917, "c": 8.297}, "sites": [["Y", "4i", 0, 0, 0.2954], ["Mg", "2b", 0, 0.5, 0.5], ["Ir", "4g", 0, 0.2776, 0]], "relaxed_in": "r²SCAN", "starting_structure": "a calculated one from the Alexandria database"}, "ground_state": {"method": "r²SCAN", "program": "dft", "energy_above_hull_meV_per_atom": 0, "magnetic_order": "none"}, "notes_on_the_results": {"notes": ["The plasma frequency is 4.10 eV along a, 3.61 along b and 3.06 along c, with a root mean square of 3.61. On their own k-mesh, these sums have 0.46 states per eV and atom at the Fermi level.", "The resistivity times λ is 14.4 × 10⁻¹⁶ Ω m² along a, 19.0 along b and 27.8 along c, with a harmonic mean of 19.0."]}, "run_times": {"this_property": ["r²SCAN single point with band energies, 3 runs (5 atoms, 576 k-points): from 16 s (bands at 136 k-points) to 27 s (bands at 331 k-points) on 4 vCPUs (AMD EPYC), summing to 59 s.", "BoltzTraP2, band interpolation and Boltzmann transport, 2 runs (5 atoms, 4 bands): 8 s (136 irreducible k-points) and 8 s (331 irreducible k-points) on 4 vCPUs (AMD EPYC).", "Together these used 5.0 vCPU-minutes."]}}